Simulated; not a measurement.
{"formula": "Cs2KSr2Cl7", "space_group": "I4/mmm", "property": "spin–orbit splittings at the band edges", "method": {"name": "r²SCAN with spin–orbit coupling", "program": "dft", "known_error": "In our tests on 11 semiconductors with no atom heavier than tellurium, r²SCAN's split-off energies were typically 5% under the measured ones (in Carrier and Wei, arXiv:cond-mat/0403409), while its gaps are usually too narrow, and its spin splittings have had only one test against measurement (Sakano et al., arXiv:1205.3005)."}, "notes": ["The bands, and so the gap, were made self-consistent with spin–orbit coupling, with no atom moved.", "The crystal has an inversion, which with time reversal keeps every level twofold, so no band's spins are split.", "Coordinates of k are in the reciprocal axes of the conventional cell.", "The remaining notes are on the crystal's structure and ground state.", "The gap of a halide in r²SCAN+rVV10 is typically 25 to 35% too narrow, by our tests."], "structure": {"cell": {"a": 5.583, "c": 28.189}, "sites": [["Cs", "4e", 0, 0, 0.1809], ["K", "2a", 0, 0, 0], ["Sr", "4e", 0, 0, 0.4001], ["Cl", "2b", 0, 0, 0.5], ["Cl", "4e", 0, 0, 0.3001], ["Cl", "8g", 0, 0.5, 0.0935]], "relaxed_in": "r²SCAN+rVV10", "starting_structure": "a calculated one from the Alexandria database"}, "values": {"r²SCAN_gap_without_the_coupling_eV": 5.5, "r²SCAN_gap_with_the_coupling_eV": 5.49, "valence_top_at": "zone-boundary point k = (0.5, 0.5, 0)", "conduction_bottom_at": "Γ", "valence_spin_splitting_meV": 0, "valence_spin_splitting_coefficient_α_eV_Å": 0, "conduction_spin_splitting_meV": 0, "conduction_spin_splitting_coefficient_α_eV_Å": 0}, "ground_state": {"method": "r²SCAN+rVV10", "program": "dft", "energy_above_hull_meV_per_atom": 84, "magnetic_order": "none"}, "notes_on_the_results": {"notes": ["Without the coupling, neither edge is a threefold level that lies clear of the other bands, so no split-off energy is given."]}, "run_times": {"this_property": ["r²SCAN single point, 2 runs (12 atoms): 5 s (25 k-points) and 9 s (100 k-points) on 4 vCPUs (Intel Xeon).", "r²SCAN single point with band energies, 2 runs (12 atoms, 25 k-points): 7 s (bands at 7 k-points) and 11 s (bands at 30 k-points) on 4 vCPUs (Intel Xeon).", "r²SCAN+SOC single point with band energies (12 atoms, 25 k-points, with a search for the band edges over many further k-points): 11 s on 16 vCPUs (Intel Xeon).", "Together these used 5.1 vCPU-minutes."]}}